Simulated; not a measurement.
{"material": "amorphous Ta₇₁Zr₁₈Al₆Si₅ oxide", "nominal_atomic_percent": {"Al": 1.8, "O": 69.92, "Si": 1.5, "Ta": 21.35, "Zr": 5.41}, "how_its_cells_were_made": "The learned potential PET-MAD-S 1.6 cooled 6 melts of about 102 atoms (starting temperature 4200 to 4400 K) at 92 to 96 K/ps, with its pressure corrected to DFT's, to 45% of their starting temperature, and then to 300 K in a few ps. VASP, in r²SCAN+rVV10 without spin, then relaxed each glass's atoms and volume at 0 K. Springs kept the hot anions from pairing. So fast a quench leaves more disorder than a real glass has, and the composition may really crystallise or unmix.", "cell": "Number 5 of 6. One cell's values scatter about the glass's.", "atoms_in_the_cell": {"Al": 2, "O": 72, "Si": 2, "Ta": 22, "Zr": 5}, "structure": {"method": "A learned potential's quench, last relaxed in r²SCAN+rVV10 by our DFT code.", "cubic_cell_side_angstrom": 10.972, "positions_angstrom": {"Al": [[5.0, 9.53, 3.75], [5.75, 9.95, 6.38]], "O": [[7.61, 1.01, 5.51], [4.94, 9.34, 7.78], [4.18, 1.1, 7.93], [6.34, 6.36, 6.45], [8.49, 1.51, 9.51], [0.62, 9.09, 4.44], [0.07, 8.18, 1.72], [10.45, 0.47, 4.98], [2.71, 4.07, 0.51], [4.74, 6.33, 4.42], [9.56, 2.35, 6.96], [8.28, 8.01, 1.8], [6.38, 4.78, 9.04], [7.46, 6.41, 0.06], [1.62, 2.27, 2.08], [9.76, 10.93, 8.0], [5.99, 3.73, 4.3], [0.59, 3.19, 9.36], [4.45, 4.64, 6.59], [7.69, 1.99, 3.1], [0.88, 4.9, 2.91], [3.94, 2.47, 4.94], [2.1, 0.3, 4.67], [3.54, 5.12, 8.77], [7.13, 10.34, 7.42], [0.36, 4.25, 6.69], [3.81, 6.8, 1.12], [5.89, 5.07, 1.65], [6.58, 7.27, 8.75], [2.25, 8.8, 0.72], [6.87, 2.33, 7.95], [1.28, 10.71, 2.11], [7.27, 6.66, 3.94], [1.16, 6.02, 0.46], [1.14, 0.92, 7.14], [10.07, 1.51, 2.72], [4.88, 2.06, 2.26], [9.23, 6.31, 7.66], [2.32, 9.56, 6.88], [2.15, 7.08, 3.16], [1.04, 6.39, 7.44], [2.36, 5.03, 5.26], [3.57, 4.44, 2.81], [4.83, 10.95, 5.24], [2.36, 3.05, 7.25], [8.41, 10.78, 0.85], [10.42, 3.4, 0.93], [6.12, 10.73, 3.02], [9.61, 3.75, 3.96], [5.83, 8.63, 5.13], [8.66, 5.09, 2.1], [3.49, 9.29, 2.87], [4.41, 8.39, 9.92], [7.6, 3.0, 0.67], [3.72, 7.09, 7.36], [2.71, 10.43, 9.36], [10.53, 6.23, 5.29], [5.71, 8.33, 2.43], [1.72, 7.84, 9.36], [9.85, 7.01, 10.11], [3.91, 10.63, 0.52], [0.24, 9.65, 10.43], [8.54, 9.96, 3.52], [5.26, 2.6, 10.29], [8.22, 9.27, 9.59], [2.68, 1.62, 10.7], [0.32, 1.04, 10.88], [6.22, 9.11, 0.29], [8.7, 4.32, 9.53], [10.5, 8.43, 6.89], [5.95, 0.08, 9.73], [1.0, 2.72, 4.72]], "Si": [[10.54, 6.82, 6.83], [6.11, 6.98, 5.0]], "Ta": [[0.46, 7.66, 10.84], [4.3, 0.9, 9.77], [0.37, 2.61, 7.59], [8.83, 0.69, 4.05], [7.27, 3.07, 9.72], [0.19, 4.56, 4.59], [4.32, 4.47, 4.62], [2.37, 5.03, 7.18], [5.18, 5.83, 7.95], [4.32, 8.64, 0.96], [1.16, 2.87, 0.26], [8.25, 6.17, 9.34], [7.4, 9.61, 1.88], [3.09, 8.63, 8.36], [8.22, 1.06, 7.46], [0.95, 1.28, 3.51], [6.38, 9.19, 9.26], [8.94, 3.22, 2.1], [1.46, 8.82, 2.85], [2.38, 5.71, 1.9], [1.83, 10.72, 0.14], [7.29, 6.32, 2.01]], "Zr": [[5.71, 1.69, 3.98], [0.45, 10.02, 6.26], [3.05, 1.23, 6.25], [4.69, 3.59, 1.12], [9.53, 10.75, 10.09]]}}, "density": {"method": "The volume that VASP's r²SCAN+rVV10 gave after the learned potential's quench.", "known_error": "It was 4% from the measured density (root mean square) in 45 oxide glasses and dense films.", "g_per_cm3": 7.17}, "thermal_conductivity": {"method": "Calculated by the harmonic theory of Allen and Feldman, in r²SCAN+rVV10 without spin, by our plane-wave PAW DFT code. That relaxed the cell's atoms again at its volume, to 0.003 eV/Å, and found its force constants by perturbation theory, at 500 eV and Γ. They were interpolated to 4×4×4 wavevectors, with the long-ranged forces of the Born charges. A mode's diffusivity sums its couplings to the others by the heat flux, and we gave that sum's delta function a Gaussian's standard deviation of 1.2 meV, which is four spacings of the lower half of the modes. The modes have Bose–Einstein statistics, and the structure is frozen at every temperature. Anharmonicity, the long free paths of sound waves, any electrons' heat and a film's interfaces are left out.", "known_error": "It usually reads low, and it failed its check on films. For about 55 bulk oxide glasses at room temperature, it gave a median 0.8 of the measured value, and 0.65 to 1.1 for eight in ten. About a quarter of those were measured as diffusivities, which we multiplied by our own heat capacities. For 19 oxide and nitride films the median was 0.8 too, but that range was 0.5 to 1.6, and it predicted the changes between one laboratory's films no better than assuming none. In–Zn and In–Ga–Zn oxides read 0.45 to 0.75, and no oxide of Hf or Zr could be checked. Other temperatures are nearly unchecked, and the cold values can be much lower still, as Si₃N₄'s was at 100 K.", "cautions": ["Some of these results are doubtful; see the notes after them."], "at_300_k_w_per_m_k": 0.739, "along_x_y_and_z_at_300_k_w_per_m_k": [0.695, 0.745, 0.778], "by_temperature_w_per_m_k": {"100 K": 0.361, "150 K": 0.499, "200 K": 0.604, "250 K": 0.682, "300 K": 0.739, "400 K": 0.815, "500 K": 0.86, "600 K": 0.887}, "notes_on_the_results": {"cautions": ["In this cell, some interpolated modes away from Γ are imaginary, and are left out."]}}, "dielectric_response": {"method": "Perturbation theory in r²SCAN+rVV10 by our DFT code, on a shifted 2×2×2 mesh, with the ions' part from the harmonic modes at Γ. One soft mode can dominate that part in a cell.", "known_error": "These weren't themselves checked against measurements. In 356 oxide cells both constants were a median 2% above those of a method in VASP, whose static constant erred by about 25% against measured oxides. That one was 1.6 to 1.8 times too high for five of nine films with much La or Zr, and only 0.4 to 0.6 of the four highest measured constants, those of Nb₂O₅, SrTa₂O₆, LaLuO₃ and a bismuth borate.", "electronic_dielectric_constant": 4.37, "static_dielectric_constant": 20.6, "mean_born_charges_e": {"Al": 3.08, "O": -2.47, "Si": 4.23, "Ta": 6.15, "Zr": 5.54}}, "run_times": ["r²SCAN+rVV10 relaxation, perturbation theory with a field and Allen–Feldman sums in our DFT code (103 atoms): 561 s on 16 vCPUs (AMD EPYC)."]}